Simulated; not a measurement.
{"formula": "CsAg3SeS", "space_group": "P3m1", "property": "refractive index and optical absorption", "method": {"name": "r²SCAN+rVV10 by independent particles, moved to HSE06's gap, without excitons, local fields, phonons or spin–orbit coupling", "program": "dft", "known_error": "In our tests on 54 crystals with direct gaps over 1.2 eV, it missed the refractive index measured below the gap by 3% on average, while Abbe numbers were about a quarter too high, and absorption near the edge was often only half the measured."}, "notes": ["The onsets share the error of HSE06's gap. In our tests on 80 compounds of Cu or Ag, HSE06 missed the measured gap by 0.35 eV on average, and was usually too narrow.", "Coordinates of k are in the reciprocal axes of the conventional cell.", "The remaining notes are on the crystal's structure and ground state.", "r²SCAN+rVV10 puts Cu's and Ag's filled d levels too high, so such a compound's gap is typically 0.6 to 1.1 eV too narrow, and can close."], "caution": "Some of these results are doubtful; see the notes after them.", "values": {"refractive_index_at_long_wavelengths": 2.26, "electronic_permittivity": 5.09, "refractive_index_at_589_nm": 2.42, "refractive_index_at_589_nm_by_polarisation": {"across c": 2.46, "along c": 2.33}, "birefringence_at_long_wavelengths": 0.079, "birefringence_at_589_nm": 0.134, "abbe_number": 9.5, "onset_of_direct_absorption_at_1_per_μm_eV": 3.15, "onset_above_band_gap_eV": 0.42, "onset_of_direct_absorption_at_10_per_μm_eV": 3.44, "direct_absorption_at_589_nm_per_μm": 0, "efficiency_of_an_ideal_solar_cell_0.5_μm_thick_by_direct_absorption_percent": 2.6}, "structure": {"cell": {"a": 5.92, "c": 5.961}, "sites": [["Cs", "1a", 0, 0, 0], ["Ag", "3d", 0.5006, 0.4994, 0.4809], ["Se", "1b", "1/3", "2/3", 0.7836], ["S", "1c", "2/3", "1/3", 0.1998]], "relaxed_in": "r²SCAN+rVV10", "starting_structure": "a calculated one from the Open Quantum Materials Database"}, "ground_state": {"method": "r²SCAN+rVV10", "program": "dft", "energy_above_hull_meV_per_atom": 40, "magnetic_order": "none"}, "notes_on_the_results": {"notes": ["Every transition is moved up by 0.65 eV, which makes the least direct gap 3.15 eV, as in HSE06. The band gap in HSE06 is 2.74 eV, and without phonons nothing is absorbed between the two.", "The transition across r²SCAN+rVV10's least direct gap, at a point near k = (0, 0, 0.19), is allowed: its Kane energy 2|p|²/m is 3.28 eV, as a mean over polarisations (4.9 across c and 0.00 along c). That is summed over the 2 transitions within about 0.03 eV of the lowest.", "Some polarisation reaches 1 per μm at 3.15 eV, and at 3.52 eV all of them do, a spread of 0.37 eV. By axis, it is first reached at 3.15 eV across c and 3.52 eV along c.", "Up to 10 eV, the mean ε₂, smoothed by 0.1 eV, has peaks of 8.8 at 5.2 eV and 3.4 at 8.1 eV.", "Sunlight (AM1.5G) offers 3.6 mA/cm² above the band gap of 2.74 eV, of which a film 500 nm thick on a mirror, with no reflection at its front, absorbs 1.2 by direct transitions. With only the radiative loss of a perfect absorber with that gap, a film's efficiency would be 2.6%. With so indirect a gap a real film also absorbs with a phonon's help, as silicon does, and could be far more efficient.", "Spin–orbit coupling, which is left out, narrows the band gap by 0.06 eV, and may move the onsets by as much."]}, "run_times": {"this_property": ["HSE06 single point with band energies (6 atoms, 4×4×4 k-mesh, bands at 3 k-points): 26 s on 16 vCPUs (AMD EPYC).", "r²SCAN+rVV10 single point with independent-particle optics (6 atoms, 5×5×5 k-mesh, 77 bands, k·p interpolation between the k-points): 60 s on 4 vCPUs (Intel Xeon).", "r²SCAN+rVV10 single point with independent-particle optics (6 atoms, 5×5×5 k-mesh, 1 k-point for the optics, 14 empty bands): 32 s on 4 vCPUs (Intel Xeon).", "Together these used 13 vCPU-minutes."]}}